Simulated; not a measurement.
{"formula": "NaYZnCl6", "space_group": "P-31c", "property": "refractive index and optical absorption", "method": {"name": "r²SCAN+rVV10 by independent particles, moved to HSE06's gap, without excitons, local fields, phonons or spin–orbit coupling", "program": "dft", "known_error": "In our tests on 54 crystals with direct gaps over 1.2 eV, it missed the refractive index measured below the gap by 3% on average, while Abbe numbers were about a quarter too high, and absorption near the edge was often only half the measured."}, "notes": ["The onsets rest on HSE06's gap, which is too narrow in such halides, and leave out excitons, which lower a real edge and so take back part of that error. In our tests on five, that gap lay from 1.5 eV under the measured edge of absorption to 0.3 above it.", "The remaining notes are on the crystal's structure and ground state.", "The gap of a halide in r²SCAN+rVV10 is typically 25 to 35% too narrow, by our tests."], "structure": {"cell": {"a": 6.517, "c": 12.044}, "sites": [["Na", "2b", 0, 0, 0], ["Y", "2c", "1/3", "2/3", 0.25], ["Zn", "2d", "2/3", "1/3", 0.25], ["Cl", "12i", 0.0204, 0.3643, 0.6308]], "relaxed_in": "r²SCAN+rVV10", "starting_structure": "a calculated one from the Alexandria database"}, "values": {"refractive_index_at_long_wavelengths": 1.75, "electronic_permittivity": 3.07, "refractive_index_at_589_nm": 1.78, "refractive_index_at_589_nm_by_polarisation": {"across c": 1.79, "along c": 1.76}, "birefringence_at_long_wavelengths": 0.028, "birefringence_at_589_nm": 0.031, "abbe_number": 41, "onset_of_direct_absorption_at_1_per_μm_eV": 6.07, "onset_above_band_gap_eV": 0.11, "onset_of_direct_absorption_at_10_per_μm_eV": 6.21, "direct_absorption_at_589_nm_per_μm": 0, "efficiency_of_an_ideal_solar_cell_0.5_μm_thick_by_direct_absorption_percent": 0.0}, "ground_state": {"method": "r²SCAN+rVV10", "program": "dft", "energy_above_hull_meV_per_atom": 22, "magnetic_order": "none"}, "notes_on_the_results": {"notes": ["Every transition is moved up by 0.96 eV, which makes the least direct gap 5.95 eV, as in HSE06. That is also its band gap.", "The transition across r²SCAN+rVV10's least direct gap, at Γ, is forbidden or nearly so: its Kane energy 2|p|²/m is under 0.01 eV. The first transition at that point whose mean Kane energy is 1 eV or more lies 0.23 eV higher.", "The polarisations' onsets lie close together: their spread, from where one reaches 1 per μm to where all do, is 0.02 eV.", "Up to 13 eV, the mean ε₂, smoothed by 0.1 eV, has peaks of 2.8 at 6.9 eV and 6.2 at 9.7 eV."]}, "run_times": {"this_property": ["HSE06 single point with band energies (18 atoms, 18 k-points, bands at 5 k-points): 43 s on 16 vCPUs (Intel Xeon).", "r²SCAN+rVV10 single point with independent-particle optics (18 atoms, 48 k-points, 165 bands, k·p interpolation between the k-points): 88 s on 4 vCPUs (Intel Xeon).", "r²SCAN+rVV10 single point with independent-particle optics (18 atoms, 48 k-points, 1 k-point for the optics, 56 empty bands): 32 s on 4 vCPUs (Intel Xeon).", "Together these used 19 vCPU-minutes."]}}